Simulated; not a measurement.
{"formula": "BaY2S4", "space_group": "Pnma", "property": "surface energy and band edges", "of": {"face": "(1 0 0)", "termination": "Ba, with S at 0.43 Å beneath it as cut"}, "method": {"name": "r²SCAN+rVV10 on a slab, with HSE06 for the band edges that are marked so", "program": "dft", "known_error": "In our tests on ten faces, ionisation energies were on average 0.4 eV off in HSE06 and 0.8 in r²SCAN, and up to 1.1 and 1.7 too low (MgO), and seven faces' affinities 0.3 and 0.4 eV off on average, and up to 0.9 and 1.2; the surface energy is untested."}, "notes": ["Those differ slightly, which adds to the error of any difference between the runs, and can by itself fail a check.", "The cut parts a slightly buckled plane of atoms, and a face that ends in the whole plane can have very different values.", "The cut breaks 10.3 Ba–S (3.19 to 3.37 Å) and 3.4 Y–S (2.76 Å) bonds per nm², for the two new faces together.", "The slab is bare and stoichiometric. A learned potential (PET-OMat) chose its cut and starting positions, from which r²SCAN+rVV10 relaxed it, with its middle held. A reconstruction may have been missed.", "The remaining notes are on the crystal's structure and ground state.", "The gap in r²SCAN+rVV10 is typically 20 to 30% too narrow, by our tests."], "structure": {"cell": {"a": 12.217, "b": 4.031, "c": 14.492}, "sites": [["Ba", "4c", 0.2424, 0.25, 0.1618], ["Y", "4c", 0.0678, 0.25, 0.3916], ["Y", "4c", 0.0788, 0.25, 0.8984], ["S", "4c", 0.0818, 0.25, 0.5774], ["S", "4c", 0.2925, 0.25, 0.8358], ["S", "4c", 0.3748, 0.25, 0.5234], ["S", "4c", 0.478, 0.25, 0.283]], "relaxed_in": "r²SCAN+rVV10", "starting_structure": "a calculated one from the Materials Project", "slab": {"atoms": 56, "thickness_A": 24.4, "surface_cell": {"a": 4.03, "b": 14.49, "gamma": 90.0}}}, "values": {"surface_energy_J_per_m2": 0.82, "ionisation_energy_eV": 4.54, "electron_affinity_eV": 2.45, "ionisation_energy_hse06_eV": 4.86, "electron_affinity_hse06_eV": 2.21, "gap_at_face_eV": 2.09, "tensile_surface_stress_averaged_over_directions_N_per_m": -0.1, "outer_atoms_move_out_from_slab_middle_A": {"Ba": -0.3}}, "ground_state": {"method": "r²SCAN+rVV10", "program": "dft", "energy_above_hull_meV_per_atom": 0, "magnetic_order": "none"}, "run_times": {"this_property": ["The learned potential PET-OMat, first guess at the structure, which DFT may not use (28 atoms): 6 s on 4 vCPUs (Intel Xeon).", "The learned potential PET-OMat, screening and relaxations of candidate slabs, 3 runs (at most 128 atoms): from 36 s (1 face) to 3.8 min (13 faces) on 16 vCPUs (Intel Xeon), summing to 6.2 min.", "r²SCAN+rVV10 relaxation in a fixed cell, 6 runs (cell with vacuum): from 26 s (28 atoms, 8 k-points, 5 steps) to 97 s (84 atoms, 4 k-points, 7 steps) on 16 vCPUs (AMD EPYC), summing to 5.1 min.", "r²SCAN+rVV10 single point, 7 runs: from 10 s (28 atoms, 30 k-points) to 91 s (84 atoms, 10 k-points, cell with vacuum) on 16 vCPUs (AMD EPYC), summing to 5.6 min.", "r²SCAN+rVV10 single point, 5 runs (28 atoms): from 16 s (3 k-points, cell with vacuum) to 43 s (10 k-points, cell with vacuum) on 4 vCPUs (AMD EPYC), summing to 2.4 min.", "r²SCAN+rVV10 single point with band energies, 3 runs (10 k-points, cell with vacuum): from 77 s (56 atoms, bands at 21 k-points) to 2.6 min (84 atoms, bands at 15 k-points) on 16 vCPUs (AMD EPYC), summing to 5.7 min.", "r²SCAN+rVV10 single point with band energies (28 atoms, 12 k-points, bands at 1 k-point): 20 s on 4 vCPUs (AMD EPYC).", "HSE06 single point (28 atoms, 12 k-points): 24 s on 32 vCPUs (AMD EPYC).", "HSE06 single point, 2 runs (28 atoms, 3 k-points, cell with vacuum): 1.9 to 2.3 min each on 16 vCPUs (AMD EPYC).", "Together these used 7.5 vCPU-hours.", "These runs were for 3 cuts of its faces together."]}}